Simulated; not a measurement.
{"formula": "LaSc4In5", "space_group": "P4/mmm", "property": "electric field gradients and quadrupole couplings", "method": {"name": "r²SCAN", "program": "dft", "known_error": "In our tests on 74 crystals, 83 quadrupole couplings of various elements lay typically 10% from the measured ones, and within 25% four times in five, though small ones can be far off."}, "notes": ["The gradients are for atoms at rest. Vzz is the tensor's principal value of largest size. A coupling is the size of eQVzz/h, for the isotope's tabulated quadrupole moment Q (Stone, IAEA, INDC(NDS)-0833, 2021). A site's number counts its element's sites in the structure's order.", "Spin–orbit coupling is left out, which can move the gradients at and beside In. In our tests it moved some heavy elements' by next to nothing, and Bi's in Bi₂Se₃ by over half."], "caution": "Some of these results are doubtful; see the notes after them.", "values": {"sites": {"La": {"Vzz_1e21_V_per_m2": -6.88, "asymmetry": 0.0, "isotope": "139La", "quadrupole_coupling_size_MHz": 34.2, "highest_NQR_line_MHz": 7.34}, "Sc1": {"Vzz_1e21_V_per_m2": 0.25, "asymmetry": 0.0, "isotope": "45Sc", "quadrupole_coupling_size_MHz": 1.35, "highest_NQR_line_MHz": 0.288}, "Sc2": {"Vzz_1e21_V_per_m2": -0.54, "asymmetry": 0.0, "isotope": "45Sc", "quadrupole_coupling_size_MHz": 2.88, "highest_NQR_line_MHz": 0.617}, "In1": {"Vzz_1e21_V_per_m2": 0.65, "asymmetry": 0.0, "Vzz_axis": "along c (towards a neighbouring In)", "isotope": "115In", "quadrupole_coupling_size_MHz": 12.2, "highest_NQR_line_MHz": 2.03}, "In2": {"Vzz_1e21_V_per_m2": -2.9, "asymmetry": 0.0, "Vzz_axis": "along c (towards a neighbouring In)", "isotope": "115In", "quadrupole_coupling_size_MHz": 54.2, "highest_NQR_line_MHz": 9.03}, "In3": {"Vzz_1e21_V_per_m2": 1.63, "asymmetry": 0.0, "Vzz_axis": "along c (towards a neighbouring In)", "isotope": "115In", "quadrupole_coupling_size_MHz": 30.5, "highest_NQR_line_MHz": 5.09}}}, "structure": {"cell": {"a": 3.631, "c": 18.149}, "sites": [["La", "1a", 0, 0, 0], ["Sc", "2g", 0, 0, 0.2176], ["Sc", "2g", 0, 0, 0.406], ["In", "1d", 0.5, 0.5, 0.5], ["In", "2h", 0.5, 0.5, 0.1239], ["In", "2h", 0.5, 0.5, 0.3118]], "relaxed_in": "r²SCAN", "starting_structure": "a calculated one from the Alexandria database"}, "ground_state": {"method": "r²SCAN", "program": "dft", "energy_above_hull_meV_per_atom": 42, "magnetic_order": "none"}, "notes_on_the_results": {"notes": ["By Löwdin's projections, In1's p orbital along the axis of Vzz holds 0.82 electrons, and the two across it 0.85 each on average; In2's p orbital along the axis of Vzz holds 0.80 electrons, and the two across it 0.77 each on average; In3's p orbital along the axis of Vzz holds 0.81 electrons, and the two across it 0.85 each on average. These counts move charge from anions to cations, so they compare only between sites with like neighbours, and to about 0.03 electron. In our tests an imbalance of under 0.2 electron followed the gradient poorly.", "At La, Sc1 and Sc2, a coarser mesh of k-points may change the gradient by up to a quarter, or by 0.04 × 10²¹ V/m² where it is small."]}, "run_times": {"this_property": ["r²SCAN single point with electric field gradients, 2 runs (10 atoms): 13 s (784 k-points) and 19 s (1,734 k-points) on 16 vCPUs (AMD EPYC).", "r²SCAN single point (10 atoms, 392 k-points): 36 s on 4 vCPUs (AMD EPYC).", "Together these used 11 vCPU-minutes."]}}